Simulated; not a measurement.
{"formula": "Ca4MnNb3N8", "space_group": "R-3m", "property": "relaxed structure and formation energy", "method": {"name": "r²SCAN", "program": "dft", "known_error": "On magnetic metals in our tests, it missed measured formation enthalpies by 0.08 eV per atom and volumes by 2% on average. Its competing phases and elements may have used any of our builds. Put on one zero, their energies agreed within 0.13 meV per atom in nine of ten, but about one magnetic run in fifty ended in another state."}, "notes": ["A learned potential took the relaxation's first steps, and DFT finished it. No distortion of lower symmetry was looked for, except any that an order of spins or orbitals brings, so the crystal may be unstable against one.", "The hull is built from a list of measured and predicted phases of these elements, in the same method. Most of those were relaxed by a learned potential and then loosely by DFT, which in a few left the potential's cell as it was.", "In our tests the cohesive energies of 22 transition metals missed by 0.4 eV per atom on average, and a compound carries its elements' errors in proportion.", "The states at the Fermi level are averaged over about 0.1 eV.", "A label such as Ca1 counts that element's sites, in the structure's order.", "Our list of phases has no other structure of this formula, so none was compared.", "r²SCAN can give a metal moments that are too large, or that the real one lacks, and can choose the wrong order."], "caution": "Some of these results are doubtful; see the notes after them.", "values": {"formation_energy_eV_per_atom": -1.253, "energy_above_hull_meV_per_atom": 49, "cohesive_energy_eV_per_atom": 5.58, "band_gap_eV": 0.0, "states_at_fermi_level_per_eV_per_atom": 0.31, "unenhanced_sommerfeld_coefficient_mJ_per_K2_per_mol_of_atoms": 0.73, "density_g_per_cm3": 5.19, "volume_Å3_per_atom": 12.12, "magnetic_order": "ferromagnetic", "kind_of_order_is_decided_in_this_method": true, "net_moment_μB_per_formula_unit": 4.47, "dimensions_of_bonding": 3, "is_polar": false, "nearest_neighbours_Å": {"Nb–N": 2.15, "Mn–N": 2.23, "Ca–N": 2.39}, "neighbours": {"Ca1": "6 N at 2.39 Å [CaN₆ octahedron, angles 80 to 100°]", "Ca2": "6 N (2 at 2.42 and 4 at 2.46 Å) [CaN₆ octahedron, angles 82 to 98°]", "Mn": "6 N at 2.23 Å and 6 Nb at 3.19 Å [MnN₆ octahedron, angles 84 to 96°]", "Nb": "6 N (4 at 2.15 and 2 at 2.19 Å), 2 Mn at 3.19 Å and 4 Nb at 3.19 Å [NbN₆ octahedron, angles 85 to 95°]", "N1": "3 Nb at 2.19 Å and 3 Ca at 2.42 Å", "N2": "2 Nb at 2.15 Å, 1 Mn at 2.23 Å and 3 Ca (1 at 2.39 and 2 at 2.46 Å)"}, "shortest_distances_of_other_pairs_Å": {"Ca–Ca": 3.19, "Ca–Mn": 3.31, "Ca–Nb": 3.31}, "lowest_mixture_of_other_formulas": [{"formula": "Ca2NbN3", "space_group": "Cmc2_1", "share_of_atoms": 0.75, "formation_energy_eV_per_atom": -1.413, "structure_is_from": "our own calculations"}, {"formula": "Nb5N6", "space_group": "P6_3/mcm", "share_of_atoms": 0.138, "formation_energy_eV_per_atom": -1.285, "structure_is_from": "the Materials Project"}, {"formula": "Mn3N2", "space_group": "I4/mmm", "share_of_atoms": 0.062, "formation_energy_eV_per_atom": -0.585, "structure_is_from": "the Materials Project"}, {"formula": "MnN", "space_group": "Fm-3m", "share_of_atoms": 0.05, "formation_energy_eV_per_atom": -0.587, "structure_is_from": "the Materials Project"}], "energy_above_that_mixture_meV_per_atom": 49}, "structure": {"cell": {"a": 6.386, "c": 16.469}, "sites": [["Ca", "3a", 0, 0, 0], ["Ca", "9e", 0.5, 0, 0], ["Mn", "3b", 0, 0, 0.5], ["Nb", "9d", 0.5, 0, 0.5], ["N", "6c", 0, 0, 0.2382], ["N", "18h", 0.161, 0.839, 0.0967]], "relaxed_in": "r²SCAN", "before_relaxation": {"source": "a calculated one from the Alexandria database", "space_group": "R-3m", "cell": {"a": 6.403, "c": 16.567}, "sites": [["Ca", "3a", 0, 0, 0], ["Ca", "9e", 0.5, 0, 0], ["Mn", "3b", 0, 0, 0.5], ["Nb", "9d", 0.5, 0, 0.5], ["N", "6c", 0, 0, 0.239], ["N", "18h", 0.1644, 0.8356, 0.0964]]}}, "notes_on_the_results": {"notes": ["Through its 6 N, Ca1 shares edges with 6 Ca and 6 Nb, and corners with 6 Mn. Through its 6 N, Ca2 shares edges with 6 Ca, 2 Mn and 4 Nb, and corners with 6 Nb. Through its 6 N, Mn shares edges with 6 Ca and 6 Nb, and corners with 6 Ca. Through its 6 N, Nb shares edges with 6 Ca, 2 Mn and 4 Nb, and corners with 6 Ca.", "The formation energy is relative to fcc Ca, antiferromagnetic δ-Mn (lower in r²SCAN than its usual form), bcc Nb and N₂ molecules.", "Without a U, r²SCAN may turn an insulating nitride with moments into a metal: in our tests HSE06 opened a gap of over 0.3 eV in 12 of 40 such metals."]}, "run_times": {"relaxation_and_ground_state": ["The learned potential PET-OMat, first guess at the structure, which DFT may not use (16 atoms): 8 s on 4 vCPUs (Intel Xeon).", "r²SCAN single point, 2 runs (16 atoms, spin-polarised): 19 s (4×4×4 k-mesh) and 20 s (98 k-points, light settings) on 4 vCPUs (Intel Xeon).", "r²SCAN single point, 18 runs (spin-polarised): from 9 s (16 atoms, 6×6×6 k-mesh, light settings) to 20 min (64 atoms, 400 k-points) on 16 vCPUs, summing to 37 min.", "r²SCAN relaxation, 5 runs (spin-polarised): from 20 s (16 atoms, 6×6×6 k-mesh, 6 steps) to 3.4 min (64 atoms, 60 k-points, 7 steps) on 16 vCPUs (Intel Xeon), summing to 8.7 min.", "r²SCAN single point with band energies (16 atoms, 1,188 k-points, bands at 340 k-points, spin-polarised): 89 s on 16 vCPUs (Intel Xeon).", "Together these used 13 vCPU-hours."]}}